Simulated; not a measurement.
{"film": "amorphous InGaZnO₄", "defect": "one added F", "series": "Added F atoms in amorphous InGaZnO₄, from site to site", "method": "Plane-wave PAW DFT in our DFT code, at the one k-point (¼, ¼, ¼) and at the film's own fixed lattice. r²SCAN found the structures, with the middle of a smooth cutoff at 330 eV in the searches and then at 540 eV. HSE06, DD-PBE0 and HISS are single points at those structures, at 510 eV. DD-PBE0 has 1/ε∞ = 0.276 of exact exchange, by the film's calculated ε∞, and HISS is a double range-separated hybrid. An even number of electrons was relaxed without spin, and then tested for a lower magnetic state in r²SCAN, but not in the hybrids. \"HSE06, relaxed\" is no single point, but has each structure converged again in HSE06. At each charge DFT relaxed starting structures about the site. Where a first round of those gave a form of the wanted sort, with an even number of electrons, a learned potential proposed more. The lowest form of that sort was taken, which needn't be the lowest in the cell. Where hops were searched, it then settled, step by step, into any lower minimum that it reaches with its charge kept, either over less than 0.2 eV or, if that minimum is no hop away, by a way no higher than its lowest hop. The film wasn't annealed about it. Only the ion F⁻ was searched, between the film's atoms or in the place of an O that it pushes out. The first starts lay within about 3.5 Å of the chosen O, and were followed wherever they relaxed to. A formation energy has the Fermi level at the same method's conduction edge, counts F from ½F₂ at rest, and has Kumagai and Oba's correction for a charge's images. The edges are from a 2×2×2 mesh through Γ. Electrons that spread over more than a quarter of the atoms are the band's, and give no value. Atoms' charges and spins, lengths and harmonic wavenumbers are r²SCAN's, the last with all but the defect's own atoms held. A free energy adds the ideal gases, those atoms' modes and an O₂'s spin states, less the chosen O's three modes for each O of the film that those atoms include or replace, and no other change in the film's vibrations or edges. To see whether the glass itself had relaxed, each of r²SCAN's forms was undone and relaxed, which can miss a gain. A form one hop away wasn't, and may include one. It's the end of a hop that was recorded, and others may end lower. In, Ga and Zn count as bonded to O, F or N within 2.65, 2.35 and 2.5 Å, and to Cl within 0.35 more. Two anions are bonded within 2.1 Å, or 2.3 with Cl. A metal's count of O leaves out an added O₂. Its bond to O is broken or made if it passes that length by 0.15 Å on both sides. Coordinates are in Å from the middle of the defect's anions, or from the O that has most of a lone hole, as are a form's distances to the chosen site and to other forms. The film's change leaves out any atom that is added or taken out, with its bonds.", "film's_making": "The film is modelled by 8 cubic, periodic and stoichiometric cells of 168 atoms, with no surface and no hydrogen of their own. A learned potential cooled each from a melt, at 10 K/ps from 1,900 to 700 K, at no pressure. r²SCAN relaxed the cells to zero pressure, though a cube keeps a shear stress of about 1 GPa, and aged them: it put a vacancy (neutral, and +2) or a proton at each O, or a hydride beside each metal atom, relaxed, undid that and relaxed again, and kept any form that was over 0.04 eV lower with no O–O or metal–metal bond. A wider search can still find lower ones. A sputtered or ALD film isn't made so, and its structure may differ.", "known_errors": "At 30 sites of ten such defects in three compositions, r²SCAN's search was repeated with up to twice the starts and other random shakes. Of their 55 forms, 51 kept their energy within 0.05 eV. The other four differed by 0.3 to 0.5 eV (20 to 35% of r²SCAN's mean gap), two each way, so a search can miss a lower form. In cells four times as large, relaxed again in r²SCAN at the lower cutoff and with no new search, 55 formation energies moved by 0.13 eV, and 39 levels by 0.12 (root mean squares; both about 9% of that gap). Those of charged added O, of two holes and of two trapped electrons moved by up to 0.5. At the same structures, 16 r²SCAN levels differed in VASP by 0.04 eV, and 47 formation energies by 0.08 (root mean squares; 3 and 6% of that gap).", "lab_check": "No energy or level of this defect in an amorphous film was compared with a measurement, so those and their trends with composition are unchecked. In crystals, the enthalpies of making ZnF₂ and GaF₃ from their metals' oxides and F₂, with O₂ given off, were compared with measured ones, at 298 K and with r²SCAN's harmonic modes. HSE06's were 2.5% off (0.05 eV for each F; a root mean square), within our bar of 0.2 eV, r²SCAN's and DD-PBE0's 3%, and HISS's 6%. HSE06's gap of amorphous InGaZnO₄ is 21% under measured ones, and DD-PBE0's and HISS's are 8 to 9% over.", "cell": {"atoms": "In24 Ga24 Zn24 O96", "side_Å": 12.96, "film's_density_g/cm³": 5.84}, "site": "cell 4, site 162, an O that was chosen at random, apart from its cell's others", "cell's_gap_eV": {"r²SCAN": 1.54, "HSE06": 2.65, "DD-PBE0": 3.6, "HISS": 3.55, "HSE06, relaxed": 2.73}, "calculated_static_permittivity_in_the_correction": 13.1, "charges": [{"charge": "−1", "starting_structures": "45", "it_is": "a fluoride ion", "its_anions": [{"atom": "F", "its_metals_(and_how_many_O_each_has)": "In at 2.10 Å (4 O), Zn at 2.24 Å (4 O), In at 2.32 Å (5 O)", "Bader_charge_e": -0.8}], "from_the_chosen_site_Å": 3.6, "film's_change": {"furthest_move": "Zn by 1.41 Å", "move_over_0.5_Å": "3 Zn, 7 O and 2 Ga", "bonds_broken": "1 In–O, 1 Ga–O and 4 Zn–O", "bonds_made": "1 In–O and 4 Zn–O"}, "atoms_within_3.5_Å_xyz": "F 0.00 0.00 0.00; In -0.24 -1.71 1.20; Zn -0.86 1.52 1.40; In 1.91 1.22 -0.49; O 0.45 2.49 0.33; O -1.14 -0.25 2.42; O 0.25 -2.65 -0.61; Ga -2.46 0.47 -1.16; O -1.42 -0.55 -2.31; O -2.68 1.05 0.64; O 2.76 -0.61 -1.21; O 1.26 1.33 -2.48; Ga -0.97 -2.28 -1.95; O 2.70 0.87 1.52; O 1.66 -2.08 2.01", "its_own_atoms'_wavenumbers_cm⁻¹": [422, 267, 178], "formation_energy_eV": {"r²SCAN": -3.43, "HSE06": -3.4, "DD-PBE0": -3.87, "HISS": -4.14, "HSE06, relaxed": -3.43}, "of_which_the_images'_correction_in_r²SCAN_eV": 0.09, "to_add_for_a_free_energy_eV": {"against": "1 bar of F₂"}}], "notes": ["At charge −1, this is the form into which it settled while its hops were searched, 0.16 eV under the first search's lowest in r²SCAN.", "At charge −1, the film doesn't go back once the defect is undone, but in r²SCAN stays 0.18 eV over where it began."], "note_on_the_runs": "A run of rough relaxations has up to four, with the time of all and the steps of the longest.", "run_times": ["rough r²SCAN relaxations of a search, in our DFT code, 17 runs (168 to 169 atoms): 55 to 2,129 s each on 4 vCPUs (AMD EPYC, Intel Xeon).", "relaxations with a learned potential, and not DFT (169 atoms): 6 s on one shared H100.", "r²SCAN relaxation and single point, in our DFT code, 4 runs (168 to 169 atoms): 276 to 656 s each on 8 vCPUs (Intel Xeon).", "single points in HSE06, DD-PBE0, HISS, with the search for lower states, in our DFT code, 2 runs (169 atoms): 41 to 48 s each on one H100.", "HSE06 relaxation and single point, in our DFT code, 2 runs (169 atoms): 23 to 26 s each on one H100.", "r²SCAN force constants by finite differences, in our DFT code, 3 runs (168 to 169 atoms): 221 to 554 s each on 8 vCPUs (AMD EPYC, Intel Xeon).", "the molecule F₂ in each method, with its modes, in our DFT code (2 atoms): 120 s on 8 vCPUs (AMD EPYC).", "r²SCAN relaxation and single point, in our DFT code (168 atoms): 13 s on one H200.", "single points in HSE06, DD-PBE0, HISS, with the search for lower states, in our DFT code (168 atoms): 51 s on one H200.", "HSE06 relaxation and single point, in our DFT code (168 atoms): 25 s on one H200.", "single points in r²SCAN, HSE06, DD-PBE0, HISS, with the search for lower states, in our DFT code (168 atoms): 118 s on one H200.", "single points in HSE06, with the search for lower states, in our DFT code (168 atoms): 38 s on one H200."]}